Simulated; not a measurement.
{"formula": "Ti5Fe3", "space_group": "P4/mmm", "property": "plasma frequency and Fermi velocity", "method": {"name": "r²SCAN", "program": "The DFT code and BoltzTraP2 26.3.1", "known_error": "In our tests on 28 metals, its plasma frequencies missed the measured ones by 13% in the median and were mostly too high, most of all in the magnets Fe and FeSn, at 1.7 and 2.6 times the measured."}, "notes": ["BoltzTraP2 interpolated the bands from 198 irreducible k-points. The sums over the Fermi surface are at 300 K, without spin–orbit coupling. The plasma frequency is Drude's, unscreened. All electrons are taken to have one mean free path λ, which isn't calculated. Correlations that make electrons heavier are left out.", "These are the figures of the magnetic order that is given, and can change much with that order.", "The remaining notes are on the crystal's structure and ground state.", "r²SCAN puts the magnetic metals Cr, Fe and Co too low in energy beside many of their compounds, so one that has been made can seem unstable, most of all where that element is among its competing phases."], "caution": "The crystal's structure or ground state is in some doubt; see the notes after the results.", "structure": {"cell": {"a": 2.965, "c": 12.467}, "sites": [["Ti", "1a", 0, 0, 0], ["Ti", "2g", 0, 0, 0.2338], ["Ti", "2h", 0.5, 0.5, 0.3833], ["Fe", "1b", 0, 0, 0.5], ["Fe", "2h", 0.5, 0.5, 0.1174]], "relaxed_in": "r²SCAN", "starting_structure": "a calculated one from the Alexandria database"}, "values": {"plasma_frequency_eV": 3.39, "rms_fermi_velocity_1e5_m_per_s": 2.94, "resistivity_times_mean_free_path_1e-16_ohm_m2": 13.4, "lowest_plasma_frequency_eV": 2.3, "highest_plasma_frequency_eV": 3.82, "resistivity_times_mean_free_path_along_best_axis_1e-16_ohm_m2": 10.6, "resistivity_times_mean_free_path_along_worst_axis_1e-16_ohm_m2": 28.9, "spin_polarisation_of_current_percent": 0}, "ground_state": {"method": "r²SCAN", "program": "dft", "energy_above_hull_meV_per_atom": 47, "magnetic_order": "ferromagnetic", "kind_of_order_is_decided_in_this_method": false}, "notes_on_the_results": {"notes": ["The plasma frequency is 3.82 eV in the ab plane and 2.30 along c, with a root mean square of 3.39.", "The resistivity times λ is 10.6 × 10⁻¹⁶ Ω m² in the ab plane and 28.9 along c, with a harmonic mean of 13.4.", "The mean plasma frequency is 2.40 eV for the majority spin and 2.40 eV for the minority spin, which add in squares. In these sums the two spins have 0.33 and 0.37 states per eV and atom, with root-mean-square velocities of 3.03 and 2.86 × 10⁵ m/s. With one relaxation time, the current's spin polarisation is 0%.", "The remaining notes are on the crystal's structure and ground state.", "The magnetic order is undecided, since the lowest states are too close to rank with confidence. DFT often gives a metal weak moments that the real one lacks, so this one's may not be real."]}, "run_times": {"this_property": ["r²SCAN single point with band energies, 3 runs (8 atoms, 864 k-points, spin-polarised): from 20 s (bands at 198 k-points) to 23 s (bands at 320 k-points) on 16 vCPUs (AMD EPYC), summing to 64 s.", "BoltzTraP2, band interpolation and Boltzmann transport, 2 runs (8 atoms, 15 bands): 8 s (84 irreducible k-points) and 9 s (198 irreducible k-points) on 4 vCPUs (AMD EPYC).", "Together these used 18 vCPU-minutes."]}}